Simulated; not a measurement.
{"formula": "TiNbSnN", "space_group": "P-6m2", "property": "Bader charges", "method": {"name": "r²SCAN, with Bader's analysis of the density", "program": "our DFT code", "known_error": "In our tests on over 100 crystals, our DFT code's and VASP's mean charges of an element differed by 0.01 e in the median, and by about 0.3 e at most, in perchlorates, where our DFT code's match a calculation with all the electrons."}, "notes": ["Sites are numbered by element in the order of the structure's list, and are given only where an element's atoms differ by 0.05 e or more.", "A Bader charge is not an oxidation state: in a salt it's usually smaller, and in an alloy it also counts how the atoms share the space.", "Our own script averages the atoms' charges, and gives any maximum of the density on a bond between two like atoms of a non-metal or metalloid to those atoms.", "Electrons between the atoms, as in an electride, count as an atom's unless the density has a maximum there.", "The values leave out spin–orbit coupling."], "values": {"mean_charges_e": {"Ti": 1.48, "Nb": 1.12, "Sn": -0.76, "N": -1.84}, "charges_of_unlike_sites_e": {"Sn1": -0.62, "Sn2": -0.91}, "mean_basin_volumes_Å3": {"Ti": 9.8, "Nb": 14.5, "Sn": 24.6, "N": 11.1}}, "structure": {"cell": {"a": 3.188, "c": 13.621}, "sites": [["Ti", "2g", 0, 0, 0.3305], ["Nb", "2h", "1/3", "2/3", 0.1705], ["Sn", "1a", 0, 0, 0], ["Sn", "1d", "1/3", "2/3", 0.5], ["N", "2i", "2/3", "1/3", 0.2598]], "relaxed_in": "r²SCAN", "starting_structure": "a calculated one from the Open Quantum Materials Database"}, "ground_state": {"method": "r²SCAN", "program": "our DFT code", "energy_above_hull_meV_per_atom": 132, "magnetic_order": "none"}, "run_times": {"this_property": ["Our DFT code, r²SCAN single point with Bader charges (8 atoms, 1,024 k-points): 35 s on 4 vCPUs (Intel Xeon)."]}}